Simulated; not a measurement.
{"formula": "CaZrS3", "space_group": "Pnma", "property": "refractive index and optical absorption", "method": {"name": "r²SCAN by independent particles, moved to HSE06's gap, without excitons, local fields, phonons or spin–orbit coupling", "program": "dft", "known_error": "In our tests on 54 crystals with direct gaps over 1.2 eV, it missed the refractive index measured below the gap by 3% on average, while Abbe numbers were about a quarter too high, and absorption near the edge was often only half the measured."}, "notes": ["The onsets share the error of HSE06's gap. In our tests on 150 semiconductors to which it gave 1 to 4 eV, HSE06 missed the measured gap by 0.3 eV on average, and was up to about 1 eV too narrow in ionic ones.", "The remaining notes are on the crystal's structure and ground state.", "The gap in r²SCAN is typically 20 to 30% too narrow, by our tests."], "caution": "Some of these results are doubtful; see the notes after them.", "structure": {"cell": {"a": 7.056, "b": 9.623, "c": 6.555}, "sites": [["Ca", "4c", 0.0921, 0.25, 0.4673], ["Zr", "4a", 0, 0, 0], ["S", "4c", 0.4648, 0.25, 0.6252], ["S", "8d", 0.1904, 0.5636, 0.6829]], "relaxed_in": "r²SCAN", "starting_structure": "a calculated one from the Materials Project"}, "values": {"refractive_index_at_long_wavelengths": 2.79, "electronic_permittivity": 7.79, "refractive_index_at_589_nm": 3.34, "refractive_index_at_589_nm_by_polarisation": {"along a": 3.43, "along b": 3.28, "along c": 3.32}, "birefringence_at_long_wavelengths": 0.073, "birefringence_at_589_nm": 0.146, "abbe_number": null, "onset_of_direct_absorption_at_1_per_μm_eV": 2.17, "onset_above_band_gap_eV": 0.14, "onset_of_direct_absorption_at_10_per_μm_eV": 2.37, "direct_absorption_at_589_nm_per_μm": 0.52, "efficiency_of_an_ideal_solar_cell_0.5_μm_thick_by_direct_absorption_percent": 18.8}, "ground_state": {"method": "r²SCAN", "program": "dft", "energy_above_hull_meV_per_atom": 29, "magnetic_order": "none"}, "notes_on_the_results": {"notes": ["Every transition is moved up by 0.48 eV, which makes the least direct gap 2.03 eV, as in HSE06. That is also its band gap.", "The transition across r²SCAN's least direct gap, at Γ, is weak: its Kane energy 2|p|²/m is 0.37 eV, as a mean over polarisations (1.1 along a, 0.00 along b and 0.00 along c). The first transition at that point whose mean Kane energy is 1 eV or more lies 0.18 eV higher.", "Some polarisation reaches 1 per μm at 2.12 eV, and at 2.22 eV all of them do, a spread of 0.10 eV. By axis, it is first reached at 2.15 eV along a, 2.22 eV along b and 2.12 eV along c.", "Up to 9 eV, the mean ε₂, smoothed, has peaks of 12 at 3.7 eV and 6.5 at 7.7 eV.", "Light of 589 nm lies above the direct gap, so the index there is the real part of a complex one, which we haven't tested and which can change fast with the wavelength. The mean index rises by 0.4726 from 656 to 486 nm, for an Abbe number of 5.0, which doesn't count, since the crystal absorbs at or near those wavelengths.", "Sunlight (AM1.5G) offers 14.0 mA/cm² above the band gap of 2.03 eV, of which a film 500 nm thick on a mirror, with no reflection at its front, absorbs 11.8. With only the radiative loss of a perfect absorber with that gap, a film's efficiency would be 18.8%."]}, "run_times": {"this_property": ["HSE06 single point with band energies (20 atoms, 24 k-points, bands at 5 k-points): 3.5 min on 16 vCPUs (AMD EPYC).", "r²SCAN single point with independent-particle optics, 2 runs (20 atoms, 36 k-points): 13 s (1 k-point for the optics, 74 empty bands) and 5.0 min (124 empty bands) on 4 vCPUs (AMD EPYC).", "Together these used 76 vCPU-minutes."]}}